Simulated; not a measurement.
{"material": "In₂Se₃-oct on WSTe", "family": "stacked monolayers of unlike semiconductors", "design": {"first": "WSTe", "second": "In2Se3-oct"}, "what": "The band offsets of one monolayer on another. The barrier for an electron is the second sheet's conduction edge less the first's, and for a hole the first's valence edge less the second's. Where a sheet's two faces are of different elements, the one named last faces the other sheet. A polar sheet's free structure may be given either way up. No sheet's stability was tested. Structures are Cartesian, in Å.", "method": "Each free sheet is relaxed in r²SCAN+rVV10 within its structure type, after a rough relaxation in PBEsol. Its band edges against the vacuum are HSE06's, with r²SCAN's shift by spin–orbit coupling. A slightly strained common cell, relaxed in r²SCAN+rVV10, adds the dipole that joining makes. It stands for a twisted or incommensurate stack, on which the spacing and binding depend. The sheets' mixing of states and screening of each other are left out, as are excitons, and an alloy is one ordered cell. All is in VASP, without spin polarisation.", "check_against_measurements": {"summary": "No barrier for electrons was scored against a measurement in this family. Five between dichalcogenides of Mo, W or Pt were missed by 0.07 eV on average (Baranowski 2017, Li 2021, Catanzaro 2023, Zhao 2024, Zhang 2025). The one that was found for another sheet, from MoS₂ into BN, is converted from two measurements for holes that disagree (Xing 2020, Huberich 2026), and the calculation is 1.3 eV under their mean. The barrier for holes failed its check, mostly through doubtful measurements that it missed by up to 2.8 eV, as from WSe₂ into SnS₂ (Zribi 2019). It was 0.4 to 0.5 eV too small into BN from three dichalcogenides (Ulstrup 2019, Sushko 2020, Magorrian 2022), and 0.4 too large from MoSe₂ into PbI₂ (Xiao 2020). From WS₂ into GaS it is 0.97 eV, against 0.58 for stoichiometric GaS and 0.92 for a sulphur-poor film (Lu 2021). The least change below is a guess from those misses. No binding energy was checked.", "properties": {"barrier for electrons": {"bar": "unchecked", "least_change_taken_as_resolved": "0.6 eV"}}, "failed": {"barrier for holes": "an error in a change of 1.12 eV, against a bar of 0.35 and 1.07 for predicting no change, mostly through three doubtful measurements among nine"}}, "caution": "Some of these results are doubtful; see the notes after them.", "first": {"name": "WSTe", "formula": "WTeS", "structure_type": "trigonal prisms, like MoS₂", "edges_against_the_facing_vacuum_eV": {"r2SCAN": {"valence": -4.419, "conduction": -3.064}, "HSE06": {"valence": -4.64, "conduction": -2.903}, "HSE06_with_spin_orbit_shift": {"valence": -4.597, "conduction": -2.948}}, "edges_in_this_cell's_zone": ["0.06 Å⁻¹ from Γ", "K"], "gap_eV": 1.649, "least_direct_gap_eV": 1.746, "vacuum_rise_from_far_to_facing_side_eV": -1.481, "before_relaxing": {"symbols": ["S", "W", "Te"], "cell": [[3.1702, 0.0, 0.0], [-1.5851, 2.745474, 0.0], [0.0, 0.0, 17.635568]], "positions": [[0.0, 1.830316, 7.0], [0.0, 0.0, 8.583144], [0.0, 1.830316, 10.635568]]}, "relaxed": {"symbols": ["S", "W", "Te"], "cell": [[3.349885, 0.0, 0.0], [-1.674943, 2.901086, 0.0], [0.0, 0.0, 17.371237]], "positions": [[-0.0, 1.934057, 7.0], [-0.0, 0.0, 8.476005], [-0.0, 1.934057, 10.371237]]}}, "second": {"name": "In2Se3-oct", "formula": "In2Se3", "structure_type": "the polar α form, whose octahedral In is nearer the other sheet for oct, and whose tetrahedral In for tet", "edges_against_the_facing_vacuum_eV": {"r2SCAN": {"valence": -6.705, "conduction": -5.499}, "HSE06": {"valence": -6.989, "conduction": -5.432}, "HSE06_with_spin_orbit_shift": {"valence": -6.934, "conduction": -5.43}}, "edges_in_this_cell's_zone": ["Γ", "Γ"], "gap_eV": 1.504, "least_direct_gap_eV": 1.504, "vacuum_rise_from_far_to_facing_side_eV": 1.433, "before_relaxing": {"symbols": ["Se", "In", "Se", "In", "Se"], "cell": [[4.0348, 0.0, 0.0], [-2.0174, 3.494239, 0.0], [0.0, 0.0, 20.217328]], "positions": [[0.0, 0.0, 7.0], [0.0, 2.329493, 8.199109], [0.0, 2.329493, 10.819109], [2.0174, 1.164746, 12.018218], [0.0, 0.0, 13.217328]]}, "relaxed": {"symbols": ["Se", "In", "Se", "In", "Se"], "cell": [[4.032916, 0.0, 0.0], [-2.016458, 3.492607, 0.0], [0.0, 0.0, 20.744168]], "positions": [[0.0, 0.0, 7.0], [-0.0, 2.328405, 8.237844], [-0.0, 2.328405, 10.748834], [2.016458, 1.164202, 12.42927], [0.0, 0.0, 13.744168]]}}, "alignment": "type III by the free sheets, with the conduction edge of In₂Se₃-oct 0.83 eV below the valence edge of WSTe. The dipole would part those edges by 0.35 eV, but it includes electrons that cross between the sheets, which can't open a gap", "barriers_from_first_into_second_eV": {"electron": -1.302, "hole": 1.157}, "stack": {"principal_strains": [[0.0215, 0.0215], [-0.0202, -0.0202]], "spacing_A": 3.664, "rigid_binding_meV_per_A2": 17.39, "rise_of_second_sheet_by_the_dipole_eV": 1.18, "before_relaxing": {"symbols": ["S", "W", "Te", "S", "W", "Te", "S", "W", "Te", "S", "W", "Te", "Se", "In", "Se", "In", "Se", "Se", "In", "Se", "In", "Se", "Se", "In", "Se", "In", "Se"], "cell": [[6.843981, 0.0, 0.0], [-3.42199, 5.927061, 0.0], [0.0, 0.0, 27.544405]], "positions": [[0.0, 1.975687, 7.0], [0.0, 0.0, 8.476005], [0.0, 1.975687, 10.371237], [-1.710995, 4.939218, 7.0], [-1.710995, 2.963531, 8.476005], [-1.710995, 4.939218, 10.371237], [3.421991, 1.975687, 7.0], [3.42199, 0.0, 8.476005], [3.421991, 1.975687, 10.371237], [1.710996, 4.939218, 7.0], [1.710995, 2.963531, 8.476005], [1.710996, 4.939218, 10.371237], [0.31, 4.121374, 20.544405], [1.450664, 2.145687, 19.306561], [1.450664, 2.145687, 16.795571], [-0.830664, 2.145687, 15.115135], [0.31, 4.121374, 13.800237], [3.73199, 2.145687, 20.544405], [4.872654, 0.17, 19.306561], [4.872654, 0.17, 16.795571], [2.591327, 0.17, 15.115135], [3.73199, 2.145687, 13.800237], [0.31, 0.17, 20.544405], [-1.971327, 4.121374, 19.306561], [-1.971327, 4.121374, 16.795571], [2.591327, 4.121375, 15.115135], [0.31, 0.17, 13.800237]]}, "relaxed": {"symbols": ["S", "W", "Te", "S", "W", "Te", "S", "W", "Te", "S", "W", "Te", "Se", "In", "Se", "In", "Se", "Se", "In", "Se", "In", "Se", "Se", "In", "Se", "In", "Se"], "cell": [[6.843981, 0.0, 0.0], [-3.42199, 5.927061, 0.0], [0.0, 0.0, 27.820696]], "positions": [[0.00085, 1.975112, 7.001868], [0.005483, 0.002547, 8.454541], [0.000318, 1.979514, 10.323985], [-1.710523, 4.939623, 7.001908], [-1.708361, 2.964567, 8.445634], [-1.706608, 4.936804, 10.323995], [3.422307, 1.975391, 7.0], [3.424221, -0.004114, 8.44497], [3.419038, 1.973616, 10.30205], [1.715794, 4.941395, 7.002025], [1.708841, 2.966557, 8.444874], [1.718134, 4.942395, 10.321674], [0.309567, 4.120958, 20.820696], [1.447907, 2.144743, 19.544325], [1.449725, 2.145316, 17.028394], [-0.827802, 2.144353, 15.347563], [0.306156, 4.119379, 13.974704], [3.731038, 2.145778, 20.818726], [4.871221, 0.168427, 19.54511], [4.871181, 0.169238, 17.030018], [2.585544, 0.165104, 15.345521], [3.735471, 2.148173, 13.998826], [0.309007, 0.170465, 20.820666], [-1.97247, 4.121847, 19.54536], [-1.97244, 4.121585, 17.031359], [2.586133, 4.124453, 15.346775], [0.306195, 0.168763, 13.972088]]}}, "notes_on_the_results": {"warnings": ["Whatever its alignment is said to be, the junction has next to no gap, by HSE06's or r²SCAN's edges or at the k-points of the strained stack. Electrons can then cross between the sheets, which the stack's coarse k-mesh counts badly, so the dipole, the barriers and the type of alignment are unreliable."]}, "run_times": ["r²SCAN+rVV10 relaxation of a free sheet in VASP, on 10×10 k-points (3 atoms): 247 s on 16 vCPUs (Intel Xeon).", "r²SCAN and HSE06 bands of a free sheet in VASP, on 18×18 k-points (3 atoms): 421 s on 16 vCPUs (AMD EPYC).", "r²SCAN bands of a free sheet with spin–orbit coupling in VASP, on 36×36 k-points (3 atoms): 406 s on 16 vCPUs (Intel Xeon).", "r²SCAN+rVV10 relaxation of a free sheet in VASP, on 8×8 k-points (5 atoms): 721 s on 16 vCPUs (AMD EPYC).", "r²SCAN and HSE06 bands of a free sheet in VASP, on 12×12 k-points (5 atoms): 525 s on 16 vCPUs (Intel Xeon).", "r²SCAN bands of a free sheet with spin–orbit coupling in VASP, on 24×24 k-points (5 atoms): 746 s on 16 vCPUs (AMD EPYC).", "r²SCAN+rVV10 search for the stack's spacing in VASP, on 3×3 k-points (27 atoms): 961 s on 16 vCPUs (AMD EPYC).", "r²SCAN+rVV10 relaxation of the stack in VASP, on 3×3 k-points (27 atoms): 914 s on 16 vCPUs (AMD EPYC).", "r²SCAN+rVV10 energy and dipole of the stack in VASP, on 3×3 k-points (27 atoms): 273 s on 16 vCPUs (AMD EPYC).", "r²SCAN+rVV10 energy and dipole of the stack's lower sheet in VASP, on 3×3 k-points (12 atoms): 188 s on 16 vCPUs (AMD EPYC).", "r²SCAN+rVV10 energy and dipole of the stack's upper sheet in VASP, on 3×3 k-points (15 atoms): 95 s on 16 vCPUs (AMD EPYC)."]}